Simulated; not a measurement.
{"formula": "BaSc2F8", "space_group": "C2", "property": "spin–orbit splittings at the band edges", "method": {"name": "r²SCAN with spin–orbit coupling", "program": "dft", "known_error": "In our tests on 11 semiconductors with no atom heavier than tellurium, r²SCAN's split-off energies were typically 5% under the measured ones (in Carrier and Wei, arXiv:cond-mat/0403409), while its gaps are usually too narrow, and its spin splittings have had only one test against measurement (Sakano et al., arXiv:1205.3005)."}, "notes": ["The bands, and so the gap, were made self-consistent with spin–orbit coupling, with no atom moved.", "Coordinates of k are in the reciprocal axes of the conventional cell.", "The remaining notes are on the crystal's structure and ground state.", "The gap of a halide in r²SCAN is typically 25 to 35% too narrow, by our tests."], "caution": "The crystal's structure or ground state is in some doubt; see the notes after the results.", "structure": {"cell": {"a": 14.132, "b": 4.801, "c": 4.908, "beta": 100.45}, "sites": [["Ba", "2a", 0, 0, 0], ["Sc", "4c", 0.1909, 0.6351, 0.7115], ["F", "4c", 0.0836, 0.4651, 0.8593], ["F", "4c", 0.0965, 0.8905, 0.5067], ["F", "4c", 0.2002, 0.3684, 0.4047], ["F", "4c", 0.2013, 0.9147, 0.0374]], "relaxed_in": "r²SCAN", "starting_structure": "a calculated one from the Alexandria database"}, "values": {"r²SCAN_gap_without_the_coupling_eV": 7.08, "r²SCAN_gap_with_the_coupling_eV": 7.08, "valence_top_at": "near k = (0.11, 0, 0.39)", "conduction_bottom_at": "near k = (0.78, 0, −0.36)", "valence_spin_splitting_meV": 6, "valence_spin_splitting_coefficient_α_eV_Å": "under 0.05", "conduction_spin_splitting_meV": 10}, "ground_state": {"method": "r²SCAN", "program": "dft", "energy_above_hull_meV_per_atom": 23, "magnetic_order": "none"}, "notes_on_the_results": {"notes": ["Without the coupling, neither edge is a threefold level that lies clear of the other bands, so no split-off energy is given.", "Spins at the valence edge: the band's two branches lie 6.1 meV apart. The edge lies 0.144 Å⁻¹ from the zone-boundary point k = (0, 0, 0.5), where time reversal makes them meet, and under 1 meV higher than the band there. Near that point they have no splitting that is linear in k, or one with a coefficient under 0.05 eV Å. The fit gives about 0.026, which is too small to be resolved here.", "Spins at the conduction edge: the band's two branches lie 10 meV apart. The edge lies 0.190 Å⁻¹ from the zone-boundary point k = (1, 0, −0.5), where time reversal makes them meet, and 18 meV lower than the band there. That is more than the splitting, so the edge has been moved by something else, and no linear coefficient describes it. Close to that point the band's branches part by 2αk, with α of 0.06 eV Å roughly along [0 0 1] and next to nothing across it, which doesn't count as the edge's.", "The remaining notes are on the crystal's structure and ground state.", "Another structure of this formula, one built by analogy with a form of BaY₂F₈, in space group C2/m, lies 7 meV per atom below the crystal."]}, "run_times": {"this_property": ["r²SCAN+SOC single point with band energies (11 atoms, 60 k-points, with a search for the band edges over many further k-points): 29 s on 16 vCPUs (AMD EPYC)."]}}